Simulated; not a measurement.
{"formula": "Ag2ZnGeS4", "space_group": "I-4", "property": "quasiparticle band gap", "method": {"name": "G₀W₀ from r²SCAN with the DFT code's correction for the incomplete basis, without phonons or spin–orbit coupling, but for the values that name the coupling", "program": "The DFT code, with the basis correction from", "known_error": "In our tests on 29 compounds of Ag, G₀W₀ from r²SCAN with the basis correction and the self-energy's diagonal alone missed 16 measured band gaps by 0.2 eV on average (by 7% in the median) and by 0.4 at worst, and was too wide in 4 and too narrow in 12. It lay from 0.27 eV below to 0.70 eV above the 13 measured optical gaps, which excitons can lower, and differed from them by 9% in the median. Spin–orbit coupling was included in those tests."}, "notes": ["For the gap with spin–orbit coupling, each band edge is moved as the coupling moves it in r²SCAN.", "Excitons absorb light below this gap: by some tens of meV in a covalent semiconductor, by up to several tenths of an eV in an oxide, and by 1 to 4 eV where molecular ions or separate groups, such as NO₂⁻ or VO₄³⁻, hold them."], "structure": {"cell": {"a": 5.743, "c": 10.414}, "sites": [["Ag", "2a", 0, 0, 0], ["Ag", "2c", 0, 0.5, 0.25], ["Zn", "2b", 0, 0, 0.5], ["Ge", "2d", 0, 0.5, 0.75], ["S", "8g", 0.2101, 0.2598, 0.6275]], "relaxed_in": "r²SCAN", "starting_structure": "a calculated one from the Materials Project"}, "values": {"band_gap_eV": 2.43, "gap_type": "direct", "valence_top_at": "Γ", "conduction_bottom_at": "Γ", "least_direct_gap_eV": 2.43, "numerical_error_eV": 0.25, "quasiparticle_weight_at_valence_top": 0.76, "quasiparticle_weight_at_conduction_bottom": 0.8, "gap_between_the_same_states_in_r²SCAN_eV": 1.45, "gap_between_the_same_states_with_bare_exchange_eV": 8.5, "band_gap_with_spin_orbit_eV": 2.42, "least_direct_gap_with_spin_orbit_eV": 2.42}, "measured": ["Measured on Ag2ZnGeS4 (tetragonal, I-42m): band gap 2.5 eV.", "Measured on Ag2ZnGeS4 (phase not stated): band gap 2.5 eV (powder)."], "ground_state": {"method": "r²SCAN", "program": "dft", "energy_above_hull_meV_per_atom": 0, "band_gap_eV": 1.45, "magnetic_order": "none"}, "notes_on_the_results": {"notes": ["On 75 k-points, with the screening and the empty bands cut off at 100 eV, G₀W₀'s gap is an unconverged 2.13 eV between the final edge states. Extrapolating the mesh, from 32 and 75 points, changes that by +0.01 eV. The DFT code's own correction for the incomplete basis, taken from two further runs on that finer mesh, one without it and one with it and with the program's own choice of bands and screening cutoff, changes it by +0.29 eV. The numerical error is about ±0.25 eV, mostly from the basis. The basis's share of that error isn't measured for this crystal, but is taken as 40% of the correction, and at least 0.25 eV.", "The compact d levels of Ag and Zn converge very slowly with the basis in GW, so where they form a band edge, the gap rests on the DFT code's correction for that basis, and may be off by a few tenths of an eV. Its accuracy isn't established for Zn, where the error may be larger.", "Spin–orbit coupling changes r²SCAN's gap by under 0.02 eV.", "As is usual, this G₀W₀ takes only the self-energy's diagonal, and linearises the quasiparticle equation. The weights Z are from the runs without the basis correction.", "The DFT code gives the quasiparticle levels and their correction for the basis, and our own scripts extrapolate them in k-points and interpolate them onto a denser mesh of k-points."]}, "run_times": {"this_property": ["G₀W₀@r²SCAN quasiparticle energies with their ground state (8 atoms, 32 k-points, 434 bands, 100 eV screening cutoff): 23 s on 4 vCPUs (AMD EPYC).", "G₀W₀@r²SCAN quasiparticle energies with their ground state (8 atoms, 75 k-points, 434 bands, 100 eV screening cutoff): 29 s on 16 vCPUs (AMD EPYC).", "r²SCAN single point with band energies, 2 runs (8 atoms, 4×4×4 k-mesh): 4 s (bands at 1 k-point) and 5 s (bands at 12 k-points) on 4 vCPUs.", "G₀W₀@r²SCAN quasiparticle energies without the basis correction, with their ground state (8 atoms, 75 k-points, 434 bands, 100 eV screening cutoff): 2.6 min on 4 vCPUs (Intel Xeon).", "G₀W₀@r²SCAN quasiparticle energies with the basis correction, with their ground state (8 atoms, 75 k-points, 269 bands, 100 eV screening cutoff): 3.0 min on 4 vCPUs (Intel Xeon).", "r²SCAN+SOC single point with band energies (8 atoms, 4×4×4 k-mesh, with a search for the band edges over many further k-points): 15 s on 4 vCPUs (AMD EPYC).", "Together these used 33 vCPU-minutes."]}}